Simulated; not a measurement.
{"formula": "Nb6ZnSn", "space_group": "Cmmm", "property": "optical response and colour of a metal", "method": {"name": "r²SCAN", "program": "dft", "known_error": "In our tests on 21 metals, its reflectance near 633 nm missed the measured one by 4 percentage points in the median, but by 19 to 28 in copper, TiN and AuAl₂, and in an earlier test by 38 in VN."}, "notes": ["The spectrum is that of independent particles, without local fields or spin–orbit coupling. The free electrons' damping isn't calculated, but taken as 0.1 eV. The transitions between bands are smeared by 0.1 eV, and their lifetimes, which would smooth peaks and dips, are left out.", "A reflectance is a flat surface's at normal incidence, and the colour is that of its mirror reflection in daylight. They and ε are means over polarisations. The film is free-standing and has that mean ε, and the sunlight is AM1.5G. The sphere is far smaller than the wavelength, and a value for a range is a mean over photon energy.", "The lowest plasmon is taken as the first energy at which ε₁ rises through zero with an ε₂ under 2, or under 5 if that zero is sharp. The strongest peak of energy loss can lie far higher. Over 8 eV ε₁ often grazes zero, so the plasmon can be many eV wide, and another zero could have counted. Its energy hasn't been tested against measurement."], "structure": {"cell": {"a": 7.167, "b": 8.92, "c": 4.466}, "sites": [["Nb", "4e", 0.25, 0.25, 0], ["Nb", "4h", 0.2338, 0, 0.5], ["Nb", "4j", 0, 0.2527, 0.5], ["Zn", "2a", 0, 0, 0], ["Sn", "2b", 0.5, 0, 0]], "relaxed_in": "r²SCAN", "starting_structure": "a calculated one from the Alexandria database"}, "values": {"unscreened_plasma_energy_of_free_electrons_eV": 3.79, "least_unscreened_plasma_energy_over_polarisations_eV": 3.26, "polarisation_of_plasmon_and_onset": "along a", "lowest_plasmon_eV": 19.24, "interband_onset_eV": null, "reflectance_percent": {"450 nm": 55, "550 nm": 61, "633 nm": 61, "650 nm": 61}, "permittivity_at_633_nm": {"ε1": -0.3, "ε2": 32}, "interband_ε2": {"0.5 eV": 62, "0.75 eV": 52, "1 eV": 49, "1.25 eV": 43, "1.5 eV": 38, "2 eV": 31, "3 eV": 21, "5 eV": 10}, "plasmonic_quality_−ε1/ε2_at_633_nm": 0.01, "colour_CIELAB": {"L*": 82, "a*": -1, "b*": 4, "C*": 5}, "sunlight_absorbed_by_an_opaque_piece_percent": 38, "daylight_through_a_10_nm_film_percent": 16, "width_of_hyperbolic_range_eV": 0.0, "absorption_of_a_small_sphere_in_water_um2_per_um3": {"400 to 700 nm": 11, "700 to 1350 nm": 3.5}, "mean_interband_ε2_from_800_to_2500_nm": 47}, "ground_state": {"method": "r²SCAN", "program": "dft", "energy_above_hull_meV_per_atom": 54, "magnetic_order": "none"}, "notes_on_the_results": {"notes": ["The free electrons' plasma energy is 3.79 eV (4.5 along a, 3.5 along b and 3.3 along c). The plasmon is given for light polarised along a, where the crystal conducts best. That polarisation's ε₁ first rises through zero at 0.88 eV, but with an ε₂ of 46 that is too damped to count as a plasmon. The lowest zero that is sharp, or has little loss, is the plasmon at 19.24 eV.", "For light polarised along a, the ε₂ of the transitions between bands is already over 1 at 0.3 eV, the lowest energy that is looked at, so no onset is given. A clear window, in which it stays under 1 just above the plasmon, is looked for only where the plasmon lies under 5 eV.", "At 633 nm, by axis, ε is −3.5 + 32i along a, 2.3 + 32i along b and 0.24 + 31i along c. Depending on the polarisation, it reflects 63% along a, 60% along b and 60% along c, a contrast of 3 points.", "The absorption of a small sphere of it in water has no strong, clear peak between 0.5 and 5 eV, but rises to 52 μm² per μm³ by 5 eV. The sphere's plasmon needs ε₁ near −3.5 and a small ε₂.", "From 1.47 eV to 2.08 eV, ε₁ is negative for one polarisation and positive for another, and that is the widest of several such stretches. But to count as hyperbolic it has to be larger in size than ε₂ in both, and no such range is 0.05 eV wide. Within that stretch it comes nearest at 1.90 eV, where ε is −2.9 + 32i along a, 2.9 + 33i along b and 0.90 + 32i along c."]}, "run_times": {"this_property": ["r²SCAN single point with independent-particle optics (8 atoms, 448 k-points, 112-point k-mesh for the optics, 127 bands, k·p interpolation between the k-points): 70 s on 4 vCPUs (AMD EPYC)."]}}